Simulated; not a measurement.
{"material": "amorphous Ga₀.₈La₀.₂O₁.₀₉N₀.₂₇ on GaN", "family": "amorphous insulators on GaN and silicon carbide", "design": {"channel": "GaN", "host": "Ga", "guest": "La", "share": 0.2, "nitrogen": 0.2}, "what": "band alignment of amorphous Ga₀.₈La₀.₂O₁.₀₉N₀.₂₇ on GaN(0001)", "method": "The line-up is the mean of 10 stacks in r²SCAN, and the insulator's edges are the median of 6 vibrating cells in dielectric-dependent PBE0. All were quenched with the learned potential PET-MAD. The channel's edges are HSE06's, with spin–orbit coupling. The code is our DFT code, but for the channel's lattice and spin–orbit shift and the permittivity, which are VASP's. The interfaces are abrupt, with no interlayer. A stack has a gap if r²SCAN gives it over 0.3 eV at its one k-point. The others are averaged in, and the barriers are unsound if they are the majority. The optical permittivity is from r²SCAN in VASP.", "check_against_measurements": {"summary": "Barriers for holes were compared with 18 photoemission values from three groups, mostly of simple oxides on GaN. A change of insulator within one group's values was 0.63 eV off, against 1.03 eV for predicting no change, but among the metal oxides alone it was hardly better than predicting no change. Barriers for electrons failed the same check (1.6 eV off, no better than no change), and oxynitrides, the interface's own dipole and the other properties are unchecked.", "properties": {"barrier for holes": {"bar": "missed, with an error in a change of 0.63 eV, where 0.5 was allowed and predicting no change gives 1.03", "least_change_taken_as_resolved": "0.65 eV"}}, "failed": {"barrier for electrons": "an error in a change of 1.63 eV, against a bar of 0.50 and 1.60 for predicting no change"}}, "known_limit": "Against 12 measured cases on GaN and SiC, ten of this method's conduction edges were within about 0.8 eV, as often high as low. MgO's was about 3 eV too low, and that of an oxide of Al and Ti 1.5 eV too high. So a change in the barrier for electrons between insulators was no better than predicting none.", "caveats": ["By our own rule, a cell is partly crystallised if its cations' strongest Bragg peak is over half a perfect crystal's. Glassy ones have 0.15 to 0.4 of it, and some lie between.", "The hybrid's gaps of these glasses can miss those of real films by about 2 eV either way. Silica's is 9.9 eV against a measured 8.9 (Afanas'ev and Stesmans, 2000), and MgO's barriers on GaN are 2.3 eV for holes and 0.1 for electrons, against a measured 1.2 and 2.8 (Supardan and colleagues, 2019)."], "against_photoemission": "This very pair wasn't compared. In the check's Ga₂O₃ on GaN, the insulator's conduction edge over the channel's valence edge is 0.38 eV below one group's measured value, and the barrier for holes is within 0.1 eV of one group's measured value. Nitrogen moves the valence edge, and this design may miss by another amount.", "percent_of_stacks_with_a_gap": 100.0, "channel_gap_ev": 3.154, "values": {"electron_barrier_ev": 0.806, "hole_barrier_ev": 0.024, "insulator_gap_ev": 3.984, "density_g_cm3": 5.252, "optical_permittivity": 3.92}, "standard_errors_of_sampling": {"electron_barrier_ev": 0.137, "hole_barrier_ev": 0.168, "insulator_gap_ev": 0.138, "density_g_cm3": 0.063, "optical_permittivity": 0.041}, "partly_crystallised_but_counted_with_the_rest": {"stacks": "0 of 10", "cells_of_the_glass": "0 of 6"}, "definitions": "The barrier for holes is the channel's valence edge less the insulator's, and that for electrons is the insulator's conduction edge less the channel's. By our own rule, the glass's valence edge passes over one filled level for every 20 anions, which in oxides usually puts it 0.2 to 0.7 eV under the highest, and with nitrogen can put it further. Its conduction edge passes over up to as many empty levels that are spread over fewer than ten atoms.", "run_times": ["r²SCAN and HSE06 on the channel's crystal in our DFT code (4 atoms): 11 s on 16 vCPUs (Intel Xeon).", "melt, quench and vibrations of the glass with PET-MAD, 6 runs (118 atoms): 1,920 to 2,271 s each on 4 vCPUs (AMD EPYC).", "r²SCAN relaxation of the glass in our DFT code, 6 runs (118 atoms): 245 to 579 s each on 16 vCPUs (AMD EPYC, Intel Xeon).", "levels of the glass in our DFT code, once with HSE06 and twice with dielectric-dependent PBE0, 6 runs (118 atoms): 449 to 934 s each on 16 vCPUs (AMD EPYC, Intel Xeon).", "melt and quench of the insulator on the channel with PET-MAD, 10 runs (306 atoms): 1,355 to 2,861 s each on 16 vCPUs (AMD EPYC).", "r²SCAN relaxation of the stack in our DFT code, 10 runs (396 atoms): 473 to 1,225 s each on 16 vCPUs (AMD EPYC, Intel Xeon)."]}